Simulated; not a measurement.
{"formula": "TlPbVCl6", "space_group": "P312", "property": "magnetic ordering temperature, exchange couplings and magnons", "method": {"name": "r²SCAN+U+rVV10 (U = 1 eV on V) fit to collinear orders' energies, with a classical Monte Carlo", "program": "The DFT code and UppASD 6.0.2", "known_error": "On oxides and fluorides with a U it was mostly too low, and came within a quarter of the measured ordering temperature for 7 of 9 in our first test but only 1 of 11 in a second, where it gave 0.1 to 2 times the measured one, and it was far too high for a ferromagnetic iodide."}, "notes": ["These values belong to the calculated collinear order, which may well not be the real one, and another order would have others.", "The couplings are from the energies of collinear orders, with the relaxed crystal held. 10 runs were made, in cells of up to 36 atoms. The k-meshes have 12 to 32 points.", "The model leaves out anisotropy, which can hold a collinear order against a small gain.", "The Curie–Weiss temperature is much rougher than an ordering temperature, and can have the wrong sign where couplings compete.", "A coupling's neighbours are the number of such pairs that an atom of its first site has, on average.", "With the same couplings, quantum spins S would have mean-field and Curie–Weiss temperatures (S + 1)/S times as large as these classical ones.", "With a U the couplings and magnons may still be too strong. Classical spins order too low, which can hide that in the temperature.", "The values leave out spin–orbit coupling.", "The remaining notes are on the crystal's structure and ground state.", "In our tests on five chlorides and bromides, the gap in r²SCAN with a U was up to 1.5 eV too narrow.", "r²SCAN+U+rVV10 can choose the wrong magnetic order, or give one to a crystal that really has none."], "caution": "Some of these results are doubtful; see the notes after them.", "values": {"curie_temperature_K": null, "mean_field_temperature_K": null, "curie_weiss_temperature_K": 7.3, "model_keeps_the_order": false, "magnon_bandwidth_meV": null, "mean_spins_with_what_they_induce_μB": {"V": 2.0}, "chief_couplings": [{"pair": "V–V", "distance_Å": 6.37, "neighbours": 2, "J_meV": -0.08}, {"pair": "V–V", "distance_Å": 7.0, "neighbours": 6, "J_meV": 0.34}]}, "structure": {"cell": {"a": 6.998, "c": 6.367}, "sites": [["Tl", "1a", 0, 0, 0], ["Pb", "1d", "1/3", "2/3", 0.5], ["V", "1f", "2/3", "1/3", 0.5], ["Cl", "6l", 0.3926, 0.0506, 0.7205]], "relaxed_in": "r²SCAN+U+rVV10 (U = 1 eV on V)", "starting_structure": "a calculated one from the Alexandria database"}, "ground_state": {"method": "r²SCAN+U+rVV10", "program": "dft", "energy_above_hull_meV_per_atom": 67, "magnetic_order": "ferromagnetic", "kind_of_order_is_decided_in_this_method": false}, "notes_on_the_results": {"notes": ["They are fitted to E = −Σ J e·e over pairs of unit vectors, so a positive J favours parallel spins. There are 2 couplings, out to 7.0 Å, which take in those of longer bonds. The fit misses the energies by 0.03 meV per spin, where those energies span 1.5 meV per spin. So large a misfit could hide weak couplings that matter, so the results are rough. One of the orders lies 0.16 meV per spin below the calculated order.", "All of one atom's couplings add up to: V +1.89 meV.", "Cooled in UppASD, the model ends in another collinear order, 0.15 meV per spin below this order. That gain is 13.9% of the cooled state's energy. In that state the V–V pairs at 6.37 Å that are parallel in this order have a mean cosine of −1.00.", "In a classical Monte Carlo (UppASD) the cooled state orders at 5.8 K, against 8.5 K in mean field. Since that state isn't the collinear order that was calculated, neither of its temperatures is given as a value.", "The remaining notes are on the crystal's structure and ground state.", "The magnetic order is undecided, since the lowest states are too close to rank with confidence.", "The gap depends on the order: in r²SCAN+U+rVV10 and on the same k-points, another state, with opposed spins and no net moment, has a gap that is 0.13 eV wider."]}, "run_times": {"this_property": ["r²SCAN+U+rVV10 single point, 6 runs (spin-polarised): from 11 s (18 atoms, 24 k-points) to 49 s (36 atoms, 12 k-points) on 16 vCPUs (Intel Xeon), summing to 2.6 min.", "r²SCAN+U+rVV10 single point, 4 runs (18 atoms, spin-polarised): from 29 s (32 k-points) to 44 s (16 k-points) on 4 vCPUs (Intel Xeon), summing to 2.4 min.", "UppASD, classical Heisenberg Monte Carlo temperature scan with the model's ground state (1 spin and 4 couplings per cell, supercells of some thousands of spins): 29 s on 16 vCPUs (AMD EPYC).", "Together these used 60 vCPU-minutes."]}}